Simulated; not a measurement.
{"formula": "TiNi5Ge", "space_group": "P4/mmm", "property": "Bader charges", "method": {"name": "r²SCAN, with Bader's analysis of the density", "program": "our DFT code", "known_error": "In our tests on over 100 crystals, our DFT code's and VASP's mean charges of an element differed by 0.01 e in the median, and by about 0.3 e at most, in perchlorates, where our DFT code's match a calculation with all the electrons."}, "notes": ["Sites are numbered by element in the order of the structure's list, and are given only where an element's atoms differ by 0.05 e or more.", "A Bader charge is not an oxidation state: in a salt it's usually smaller, and in an alloy it also counts how the atoms share the space.", "Our own script averages the atoms' charges, and gives any maximum of the density on a bond between two like atoms of a non-metal or metalloid to those atoms.", "Electrons between the atoms, as in an electride, count as an atom's unless the density has a maximum there."], "structure": {"cell": {"a": 3.632, "c": 6.442}, "sites": [["Ti", "1a", 0, 0, 0], ["Ni", "1c", 0.5, 0.5, 0], ["Ni", "4i", 0, 0.5, 0.2703], ["Ge", "1d", 0.5, 0.5, 0.5]], "relaxed_in": "r²SCAN", "starting_structure": "a calculated one from the Alexandria database"}, "values": {"mean_charges_e": {"Ti": 1.47, "Ni": -0.31, "Ge": 0.07}, "charges_of_unlike_sites_e": {"Ni1": -0.4, "Ni2": -0.28}, "mean_basin_volumes_Å3": {"Ti": 8.9, "Ni": 12.4, "Ge": 13.9}}, "ground_state": {"method": "r²SCAN", "program": "our DFT code", "energy_above_hull_meV_per_atom": 64, "magnetic_order": "none"}, "run_times": {"this_property": ["Our DFT code, r²SCAN single point with Bader charges (7 atoms, 980 k-points): 21 s on 4 vCPUs (AMD EPYC)."]}}